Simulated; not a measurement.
{"formula": "Ni2SbSe2", "space_group": "P6_3/mmc", "property": "band gap", "method": {"name": "HSE06, without phonons or spin–orbit coupling, but for the values that name the coupling", "program": "dft", "known_error": "In our tests HSE06 closed several narrow gaps, of up to 0.3 eV, and an optical one of 0.75 eV. A zero can also be false where the real crystal has a lower symmetry."}, "notes": ["The calculation keeps the crystal's symmetry, so it could miss a gap that needs orbitals or charges to order, or atoms to pair."], "structure": {"cell": {"a": 3.734, "c": 14.951}, "sites": [["Ni", "4e", 0, 0, 0.1591], ["Sb", "2c", "1/3", "2/3", 0.25], ["Se", "4f", "1/3", "2/3", 0.5884]], "relaxed_in": "r²SCAN+rVV10", "starting_structure": "a calculated one from the Alexandria database"}, "values": {"band_gap_eV": 0.0, "band_gap_with_spin_orbit_eV": 0.0}, "ground_state": {"method": "r²SCAN+rVV10", "program": "dft", "energy_above_hull_meV_per_atom": 29, "band_gap_eV": 0.0, "band_gap_with_spin_orbit_eV": 0.0, "magnetic_order": "none"}, "notes_on_the_results": {"notes": ["When HSE06 is made self-consistent with spin–orbit coupling, there is still no gap."]}, "run_times": {"this_property": ["HSE06 single point with band energies (10 atoms, 98 k-points, bands at 4 k-points): 30 s on 16 vCPUs (AMD EPYC).", "HSE06 single point (10 atoms, 98 k-points): 18 s on 16 vCPUs (AMD EPYC).", "r²SCAN+SOC single point with band energies (10 atoms, 243 k-points, with a search for the band edges over many further k-points): 11 s on 16 vCPUs (AMD EPYC).", "HSE06+SOC single point with band energies (10 atoms, 98 k-points, bands at 2 k-points): 1.7 min on 32 vCPUs (AMD EPYC).", "r²SCAN single point, 2 runs (10 atoms): 7 s (72 k-points) and 17 s (676 k-points) on 4 vCPUs (AMD EPYC).", "r²SCAN single point with band energies (10 atoms, 363 k-points, bands at 124 k-points): 10 s on 16 vCPUs (AMD EPYC).", "Together these used 75 vCPU-minutes."]}}